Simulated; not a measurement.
{"formula": "Ni5Ir", "space_group": "Cm", "property": "a calculation that gave no result", "of": {"calculation": "magnetocrystalline anisotropy", "settings": {"functional": "r2SCAN", "self-consistent": false}}, "method": {"name": "magnetocrystalline anisotropy, for the crystal as relaxed in r²SCAN", "program": "dft"}, "notes": ["The remaining notes are on the crystal's structure and ground state.", "r²SCAN can give a metal moments that are too large, or that the real one lacks, and can choose the wrong order."], "structure": {"cell": {"a": 9.267, "b": 2.555, "c": 5.956, "beta": 105.7}, "sites": [["Ni", "2a", 0, 0, 0], ["Ni", "2a", 0.0529, 0, 0.5992], ["Ni", "2a", 0.3348, 0, 0.6564], ["Ni", "2a", 0.3907, 0, 0.2777], ["Ni", "2a", 0.6661, 0, 0.3326], ["Ir", "2a", 0.7205, 0, 0.9362]], "relaxed_in": "r²SCAN", "starting_structure": "a calculated one from the Alexandria database"}, "ground_state": {"method": "r²SCAN", "program": "dft", "energy_above_hull_meV_per_atom": 57, "magnetic_order": "ferromagnetic"}, "notes_on_the_results": {"notes": ["The anisotropy is not settled, since the finest k-mesh gives K = 1.28 MJ/m³, but only to within about 0.50. Spin–orbit coupling is added to the collinear state by second variation. In r²SCAN the spin moments within atomic spheres are Ni1 0.76, Ni2 0.72, Ni3 0.81, Ni4 0.75, Ni5 0.89, Ir 0.59 μB. The net spin moment gives μ₀M = 0.72 T. The magnetic atoms are taken to be those of Ni1, Ni2, Ni3, Ni4, Ni5 and Ir. The finest k-mesh has 17,280 points, with 50 empty bands and a smearing of 0.1 eV.", "The remaining notes are on the crystal's structure and ground state.", "Another structure of this formula, one from Alexandria in space group C2/m, lies 42 meV per atom below the crystal."]}, "run_times": {"this_calculation": ["r²SCAN single point with force-theorem magnetic anisotropy, 3 runs (6 atoms, 640 k-points, spin-polarised): from 55 s to 12 min (17,280-point k-mesh for the non-self-consistent bands) on 16 vCPUs (AMD EPYC), summing to 16 min.", "pymatgen, Ewald sums of magnetic dipoles: 1 s on 4 vCPUs (Intel Xeon).", "Together these used 4.4 vCPU-hours."]}}